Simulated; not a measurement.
{"formula": "Ti3Ru5P4", "space_group": "Pm", "property": "band gap", "method": {"name": "HSE06, without phonons or spin–orbit coupling", "program": "dft", "known_error": "In our tests HSE06 closed several narrow gaps, of up to 0.3 eV, and an optical one of 0.75 eV. A zero can also be false where the real crystal has a lower symmetry."}, "values": {"band_gap_eV": 0.0}, "structure": {"cell": {"a": 6.175, "b": 3.756, "c": 6.977, "beta": 90.4}, "sites": [["Ti", "1a", 0, 0, 0], ["Ti", "1a", 0.499, 0, 0.1557], ["Ti", "1b", 0.0466, 0.5, 0.6452], ["Ru", "1a", 0.3762, 0, 0.7606], ["Ru", "1a", 0.8763, 0, 0.3876], ["Ru", "1b", 0.1743, 0.5, 0.2628], ["Ru", "1b", 0.5582, 0.5, 0.4905], ["Ru", "1b", 0.6746, 0.5, 0.885], ["P", "1a", 0.2555, 0, 0.4501], ["P", "1a", 0.7503, 0, 0.6962], ["P", "1b", 0.2914, 0.5, 0.9458], ["P", "1b", 0.7907, 0.5, 0.207]], "relaxed_in": "r²SCAN", "starting_structure": "a guess, made by putting other elements into another crystal's structure, and relaxing or resizing it with learned potentials"}, "ground_state": {"method": "r²SCAN", "program": "dft", "energy_above_hull_meV_per_atom": 0, "band_gap_eV": 0.0, "magnetic_order": "none"}, "run_times": {"this_property": ["HSE06 single point with band energies (12 atoms, 96 k-points, bands at 9 k-points): 29 s on 16 vCPUs (AMD EPYC)."]}}